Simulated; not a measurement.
{"formula": "NiCoTe4", "space_group": "C2/m", "property": "Bader charges", "method": {"name": "r²SCAN+rVV10, with Bader's analysis of the density", "program": "our DFT code", "known_error": "In our tests on over 100 crystals, our DFT code's and VASP's mean charges of an element differed by 0.01 e in the median, and by about 0.3 e at most, in perchlorates, where our DFT code's match a calculation with all the electrons."}, "notes": ["A Bader charge is not an oxidation state: in a salt it's usually smaller, and in an alloy it also counts how the atoms share the space.", "Our own script averages the atoms' charges, and gives any maximum of the density on a bond between two like atoms of a non-metal or metalloid to those atoms.", "Electrons between the atoms, as in an electride, count as an atom's unless the density has a maximum there.", "The values leave out spin–orbit coupling."], "values": {"mean_charges_e": {"Ni": 0.05, "Co": 0.11, "Te": -0.04}, "mean_basin_volumes_Å3": {"Ni": 12.6, "Co": 12.1, "Te": 27.8}}, "structure": {"cell": {"a": 12.635, "b": 3.815, "c": 6.621, "beta": 121.54}, "sites": [["Ni", "2a", 0, 0, 0], ["Co", "2d", 0, 0.5, 0.5], ["Te", "4i", 0.1199, 0, 0.7827], ["Te", "4i", 0.381, 0, 0.71]], "relaxed_in": "r²SCAN+rVV10", "starting_structure": "a calculated one from the Alexandria database"}, "ground_state": {"method": "r²SCAN+rVV10", "program": "our DFT code", "energy_above_hull_meV_per_atom": 1, "magnetic_order": "none"}, "run_times": {"this_property": ["Our DFT code, r²SCAN+rVV10 single point with Bader charges (6 atoms, 675 k-points): 15 s on 16 vCPUs (AMD EPYC)."]}}